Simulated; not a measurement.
{"material": "amorphous SiO₂/largely crystalline HfO₂ with an oxide layer of 50% V and 50% W", "family": "dipole layers between amorphous silica and largely crystalline hafnia", "design": {"dopant": "V", "codopant": "W", "share": 50}, "added_cations_1e14_per_cm2": {"V": 3.63, "W": 3.63}, "method": "Learned potentials made this structure. NEP89 quenched the two films, and PET-MAD relaxed them, and then, with every mass set to 25 u, melted the middle of the stack at 5000 K, held it at 3200 K for 4.5 ps, cooled it to 1400 K in 9 ps and then to 100 K, and relaxed it. r²SCAN at 500 eV (PAW, Γ point, dipole correction) then relaxed it for up to 12 steps, towards 0.12 eV/Å. Atoms tagged 0 stayed where the potentials put them, and those tagged 2 moved as one body. The undoped stacks' and crystalline oxides' values were calculated beforehand in the DFT code, with the same PAW files. A threshold shift is the vacuum step of a blank, which is the same stack with a layer of HfO₂, less this stack's. Each film's order is measured by the strongest Bragg peak of its outermost 12 cations, which is 1 in a perfect crystal. With only that many atoms, even a glass has a sizeable peak by chance. They are mostly atoms that are held during the melt, so either film can be less ordered nearer the layer. A cell counts only if a chain of bonds to oxygen joins the silica to the hafnia. By our own rule, a bond is within 1.25 times the sum of two covalent radii, or 3.1 Å for Ag, Cd, Hg, Tl, Pb, Bi and Po. This test wasn't applied to the blank's cells, or to those of the check against measurements.", "check_against_measurements": "This method missed its check: for six elements, differences between mean shifts were 0.32 V off, where 0.25 was allowed and predicting no change gives 0.44. That supports a large change's direction, and not its size. The other quantities are unchecked. No measured shift was compared for V. No measured shift was compared for W.", "limits": "There is no silicon channel, gate metal or fixed charge, and the layer was put at the interface by hand. The potentials have no explicit long-range electrostatics. PET-MAD's energies favour large dipoles more than r²SCAN's do, so it probably exaggerates differences between layers. The slab's free faces can set its gap. The melt's height is fixed by an assumed volume for each oxide, which the added thickness mostly repeats.", "zero_of_the_shifts": "The blank only adds HfO₂ to HfO₂, which should shift nothing, yet its vacuum step lies 0.26 ± 0.05 V from that of the stack with no layer, for an unknown cause. So the zero of these shifts is unsure by about that much, and those from the blank were mostly more negative than the measured ones. This layer's mean shift is negative from the blank and positive from the stack with no layer, so the calculation doesn't show which way it moves a threshold.", "threshold_shift_of_all_cells_V": {"mean": -0.227, "standard_error": 0.069, "cells": 107, "mean_from_the_stack_with_no_layer": 0.031}, "r2SCAN": {"vacuum_step_hafnia_less_silica_eV": -1.891, "slab_gap_eV": 1.806, "highest_filled_state_shares": {"O": 0.95, "Si": 0.0, "Hf": 0.04, "V": 0.01, "W": 0.0}, "lowest_empty_state_shares": {"O": 0.2, "Si": 0.0, "Hf": 0.02, "V": 0.77, "W": 0.01}, "threshold_shift_V": 0.469, "largest_force_left_eV_per_angstrom": 0.07, "dopants": {"V": {"effective_coordination_number": 4.36, "oxygen_bond_angstrom": 1.764, "share_of_its_oxygens_on_Si": 0.29, "share_of_its_oxygens_on_Hf": 0.47}, "W": {"effective_coordination_number": 4.07, "oxygen_bond_angstrom": 1.808, "share_of_its_oxygens_on_Si": 0.06, "share_of_its_oxygens_on_Hf": 0.53}}, "strongest_Bragg_peak_of_the_outermost": {"Hf": 1.0, "Si": 0.52}, "fewest_bonds_to_cut_to_part_the_films": 3, "Si_O_Si_bridges": 45, "oxygens_on_one_Si": 6, "O_O_bonds": 0}, "structure_from_the_learned_potentials": {"cell_angstrom": [10.5, 10.5, 30.0], "elements": "O O Si O O O O O O Si Si O Si Si Si O O O Si O O O Si O O O Si Si O O Si O O O Si O Si O O Si O O O O O Si O Si O Si Si O O Si Si Si O O O O O Si O O O O Si Si O O O O Hf Hf O Hf O O Hf O Hf O O Hf Hf O Hf O Hf O O O O O O Hf O O O O O Hf O Hf O O Hf Hf O O Hf O O O O O O O O O Hf O O O O Hf O O Hf Hf Hf O O Hf O Hf Hf O O O O O Hf O O O O V O O O W O W O O O W O O W O O O V V O O O V O O O O", "tags": "100001000111110101000100000111101001000111011101100111001001000100101010111212121111222121222211111122111121212122212122121122121111222222221122111111111111111111111111111111", "positions_angstrom": [[5.384, 4.569, 9.972], [2.27, 1.735, 8.212], [4.449, 5.534, 6.015], [8.019, 7.15, 5.022], [8.524, 3.012, 6.246], [10.469, 5.093, 10.33], [5.318, 6.712, 5.274], [0.569, 9.319, 8.462], [6.514, 10.289, 7.512], [3.045, 0.783, 9.363], [2.211, 7.834, 11.62], [5.712, 8.533, 9.417], [2.119, 2.578, 13.815], [1.121, 0.278, 11.879], [6.81, 8.898, 8.33], [1.647, 2.636, 15.415], [5.598, 1.404, 5.649], [8.322, 9.047, 8.956], [6.651, 0.181, 5.914], [6.735, 7.722, 7.22], [9.37, 0.597, 7.666], [3.721, 2.586, 13.938], [8.494, 4.187, 7.359], [1.124, 5.967, 8.138], [9.398, 8.479, 6.713], [2.342, 7.92, 6.991], [1.857, 1.486, 6.624], [9.279, 4.083, 9.989], [4.595, 0.957, 9.937], [2.197, 6.546, 12.637], [8.696, 1.414, 11.622], [7.057, 4.287, 8.06], [5.365, 1.765, 12.208], [2.818, 5.676, 5.921], [5.484, 4.293, 8.404], [4.14, 4.648, 12.566], [4.62, 2.615, 6.147], [8.17, 0.663, 5.477], [8.886, 5.684, 6.943], [5.344, 8.185, 10.954], [1.559, 9.223, 12.174], [6.134, 6.788, 11.3], [1.88, 10.378, 6.392], [3.761, 8.022, 11.179], [1.686, 3.903, 12.955], [1.263, 5.849, 9.762], [4.791, 5.529, 7.61], [2.623, 5.019, 12.179], [5.702, 9.622, 11.68], [1.972, 9.331, 7.626], [1.638, 6.504, 6.671], [9.23, 2.777, 10.928], [1.483, 1.234, 13.157], [6.502, 5.207, 11.0], [9.27, 1.555, 6.342], [6.573, 7.714, 5.6], [1.367, 7.377, 10.305], [0.367, 1.914, 6.065], [4.869, 4.063, 5.415], [10.002, 0.404, 11.6], [4.868, 2.918, 7.749], [9.285, 6.987, 6.061], [3.149, 9.836, 8.618], [7.977, 5.025, 10.322], [9.59, 3.572, 8.387], [6.321, 9.27, 5.128], [5.752, 0.649, 11.087], [9.541, 9.507, 7.969], [2.027, 0.8, 10.629], [3.066, 2.214, 5.827], [2.46, 5.018, 10.528], [0.346, 6.641, 5.669], [4.978, 4.302, 20.907], [6.632, 1.296, 18.479], [8.111, 8.056, 19.956], [3.146, 0.79, 23.441], [8.287, 0.025, 18.813], [8.396, 9.881, 22.962], [4.77, 9.828, 20.882], [6.645, 7.476, 24.975], [1.776, 9.299, 17.457], [10.179, 6.768, 14.6], [10.017, 3.423, 20.693], [8.662, 9.481, 17.002], [10.146, 6.037, 23.452], [3.142, 4.663, 24.926], [8.399, 3.372, 24.548], [4.729, 5.488, 19.182], [4.897, 8.624, 24.546], [10.364, 5.938, 21.372], [1.397, 7.153, 23.16], [4.895, 1.908, 23.155], [4.896, 7.155, 23.157], [3.144, 9.913, 24.909], [6.915, 3.428, 21.099], [8.574, 9.921, 20.81], [1.909, 0.264, 18.991], [7.888, 8.078, 15.675], [1.307, 8.296, 19.219], [10.184, 0.578, 21.258], [10.144, 7.475, 24.975], [3.146, 6.036, 23.452], [3.142, 0.646, 21.249], [1.259, 4.464, 20.869], [1.398, 7.532, 16.474], [1.39, 5.814, 19.379], [6.645, 6.04, 23.449], [3.215, 1.809, 19.222], [10.15, 2.223, 24.969], [5.23, 2.997, 19.144], [8.396, 8.627, 24.547], [6.362, 9.876, 17.301], [8.401, 4.632, 22.969], [1.4, 1.907, 23.15], [1.392, 9.879, 22.962], [6.665, 0.201, 21.177], [6.648, 9.919, 24.918], [3.013, 8.587, 21.05], [4.901, 9.88, 22.963], [10.151, 4.665, 24.926], [1.369, 9.839, 20.802], [3.146, 2.22, 24.975], [6.246, 5.897, 21.29], [3.201, 4.955, 17.06], [4.892, 4.629, 22.97], [4.895, 3.372, 24.55], [8.355, 5.419, 19.532], [6.646, 4.666, 24.92], [3.08, 7.064, 19.74], [6.654, 6.785, 19.566], [10.065, 7.073, 19.763], [3.207, 5.741, 21.322], [8.395, 7.156, 23.158], [10.148, 0.788, 23.442], [6.646, 2.226, 24.971], [1.396, 8.623, 24.546], [6.646, 0.79, 23.443], [3.148, 7.473, 24.978], [10.145, 9.917, 24.917], [8.397, 1.907, 23.155], [8.554, 5.566, 16.359], [3.024, 3.307, 20.568], [1.399, 3.372, 24.548], [1.396, 4.628, 22.967], [5.222, 8.109, 20.008], [8.236, 1.644, 13.178], [6.43, 5.973, 14.479], [1.983, 3.554, 16.867], [4.797, 0.465, 19.164], [10.207, 8.621, 21.031], [6.508, 4.199, 12.26], [4.872, 8.871, 16.897], [6.774, 1.919, 16.674], [7.806, 1.954, 15.024], [1.443, 2.925, 18.314], [5.916, 4.704, 16.852], [8.371, 0.281, 15.508], [10.447, 6.462, 16.243], [0.734, 4.84, 16.515], [9.051, 3.006, 15.465], [7.07, 6.493, 15.967], [3.513, 10.06, 16.582], [3.665, 2.656, 17.319], [6.174, 7.205, 17.56], [5.225, 3.238, 13.11], [4.648, 4.246, 17.754], [0.05, 9.952, 16.876], [3.601, 7.952, 17.944], [5.084, 8.164, 15.36], [8.365, 3.764, 20.224], [9.58, 7.523, 17.68], [6.264, 3.0, 14.463], [8.082, 2.713, 18.952], [7.349, 0.93, 10.782]]}, "structure_after_r2SCAN": {"cell_angstrom": [10.5, 10.5, 30.0], "elements": "O O Si O O O O O O Si Si O Si Si Si O O O Si O O O Si O O O Si Si O O Si O O O Si O Si O O Si O O O O O Si O Si O Si Si O O Si Si Si O O O O O Si O O O O Si Si O O O O Hf Hf O Hf O O Hf O Hf O O Hf Hf O Hf O Hf O O O O O O Hf O O O O O Hf O Hf O O Hf Hf O O Hf O O O O O O O O O Hf O O O O Hf O O Hf Hf Hf O O Hf O Hf Hf O O O O O Hf O O O O V O O O W O W O O O W O O W O O O V V O O O V O O O O", "tags": "100001000111110101000100000111101001000111011101100111001001000100101010111212121111222121222211111122111121212122212122121122121111222222221122111111111111111111111111111111", "positions_angstrom": [[5.385, 4.591, 9.967], [2.27, 1.735, 8.212], [4.449, 5.534, 6.015], [8.019, 7.15, 5.022], [8.524, 3.012, 6.246], [10.482, 5.122, 10.331], [5.318, 6.712, 5.274], [0.569, 9.319, 8.462], [6.514, 10.289, 7.512], [3.052, 0.785, 9.348], [2.214, 7.877, 11.608], [5.692, 8.559, 9.402], [2.104, 2.605, 13.72], [1.096, 0.299, 11.832], [6.81, 8.898, 8.33], [1.621, 2.691, 15.318], [5.598, 1.404, 5.649], [8.322, 9.04, 8.955], [6.651, 0.181, 5.914], [6.735, 7.722, 7.22], [9.37, 0.597, 7.666], [3.705, 2.565, 13.818], [8.494, 4.187, 7.359], [1.124, 5.967, 8.138], [9.398, 8.479, 6.713], [2.342, 7.92, 6.991], [1.857, 1.486, 6.624], [9.287, 4.127, 9.969], [4.601, 0.971, 9.899], [2.212, 6.591, 12.626], [8.69, 1.437, 11.517], [7.057, 4.287, 8.06], [5.415, 1.804, 12.142], [2.818, 5.676, 5.921], [5.484, 4.293, 8.404], [4.142, 4.711, 12.572], [4.62, 2.615, 6.147], [8.17, 0.663, 5.477], [8.886, 5.684, 6.943], [5.344, 8.228, 10.944], [1.532, 9.253, 12.161], [6.135, 6.829, 11.275], [1.88, 10.378, 6.392], [3.763, 8.092, 11.187], [1.674, 3.944, 12.89], [1.271, 5.88, 9.754], [4.791, 5.529, 7.61], [2.629, 5.069, 12.157], [5.732, 9.664, 11.659], [1.972, 9.331, 7.626], [1.638, 6.504, 6.671], [9.238, 2.816, 10.894], [1.423, 1.269, 13.107], [6.512, 5.256, 10.964], [9.27, 1.555, 6.342], [6.573, 7.714, 5.6], [1.379, 7.407, 10.295], [0.367, 1.914, 6.065], [4.869, 4.063, 5.415], [9.986, 0.421, 11.52], [4.868, 2.918, 7.749], [9.285, 6.987, 6.061], [3.149, 9.836, 8.618], [7.99, 5.08, 10.295], [9.59, 3.572, 8.387], [6.321, 9.27, 5.128], [5.77, 0.677, 11.027], [9.541, 9.507, 7.969], [2.041, 0.812, 10.616], [3.066, 2.214, 5.827], [2.482, 5.064, 10.511], [0.346, 6.641, 5.669], [4.981, 4.482, 20.663], [6.654, 1.426, 18.322], [8.119, 8.218, 19.691], [3.159, 0.98, 23.174], [8.316, 0.169, 18.582], [8.408, 10.071, 22.695], [4.779, 9.988, 20.619], [6.657, 7.666, 24.708], [1.788, 9.453, 17.195], [10.221, 6.759, 14.308], [10.024, 3.599, 20.5], [8.681, 9.582, 16.817], [10.158, 6.227, 23.185], [3.154, 4.853, 24.658], [8.412, 3.562, 24.281], [4.724, 5.651, 18.917], [4.91, 8.814, 24.279], [10.393, 6.118, 21.104], [1.41, 7.343, 22.892], [4.907, 2.098, 22.888], [4.909, 7.345, 22.89], [3.156, 10.103, 24.642], [6.896, 3.618, 20.884], [8.594, 10.077, 20.561], [1.939, 0.416, 18.73], [7.94, 8.194, 15.415], [1.32, 8.453, 18.957], [10.199, 0.741, 20.988], [10.157, 7.665, 24.708], [3.158, 6.226, 23.185], [3.15, 0.82, 20.989], [1.273, 4.633, 20.605], [1.339, 7.701, 16.195], [1.407, 5.969, 19.1], [6.658, 6.23, 23.182], [3.214, 1.974, 19.031], [10.162, 2.413, 24.701], [5.224, 3.166, 18.916], [8.408, 8.817, 24.28], [6.364, 9.978, 17.099], [8.413, 4.822, 22.702], [1.412, 2.097, 22.883], [1.404, 10.069, 22.694], [6.676, 0.386, 20.889], [6.661, 10.109, 24.651], [3.031, 8.76, 20.773], [4.914, 10.07, 22.696], [10.163, 4.855, 24.659], [1.377, 10.003, 20.532], [3.158, 2.41, 24.708], [6.244, 6.093, 21.022], [3.227, 5.082, 16.797], [4.904, 4.819, 22.702], [4.908, 3.562, 24.283], [8.354, 5.563, 19.308], [6.659, 4.856, 24.653], [3.079, 7.227, 19.469], [6.66, 6.953, 19.298], [10.08, 7.236, 19.499], [3.207, 5.927, 21.055], [8.407, 7.346, 22.891], [10.16, 0.978, 23.175], [6.658, 2.416, 24.704], [1.409, 8.813, 24.279], [6.658, 0.98, 23.176], [3.161, 7.663, 24.711], [10.158, 10.107, 24.65], [8.41, 2.097, 22.888], [8.584, 5.667, 16.128], [3.045, 3.473, 20.381], [1.411, 3.562, 24.281], [1.409, 4.818, 22.7], [5.244, 8.29, 19.717], [8.191, 1.697, 13.051], [6.478, 6.102, 14.234], [1.997, 3.675, 16.707], [4.786, 0.623, 18.918], [10.222, 8.785, 20.762], [6.515, 4.235, 12.214], [4.876, 9.022, 16.623], [6.798, 2.023, 16.532], [7.821, 2.038, 14.879], [1.447, 3.112, 18.186], [5.942, 4.831, 16.614], [8.363, 0.36, 15.327], [10.444, 6.558, 15.973], [0.764, 4.968, 16.312], [9.087, 3.073, 15.301], [7.115, 6.624, 15.719], [3.532, 10.211, 16.306], [3.655, 2.794, 17.109], [6.186, 7.326, 17.284], [5.218, 3.279, 13.032], [4.668, 4.396, 17.514], [0.053, 10.102, 16.685], [3.598, 8.089, 17.659], [5.116, 8.323, 15.084], [8.371, 3.931, 20.024], [9.57, 7.64, 17.442], [6.238, 3.077, 14.391], [8.103, 2.854, 18.775], [7.358, 0.951, 10.67]]}, "notes_on_the_results": {"note": "This is one small cell. Its step scatters from cell to cell by 0.6 to 1.2 V, depending on the layer, so only the mean of many is a prediction. A state's shares are as the DFT code divides it among the atoms, and another division would give other shares. In 26 of the 107 cells in the mean, cutting 3 bonds or fewer would part the two films. The other 81 have a mean shift of −0.27 ± 0.08 V."}, "run_times": ["melt and quench of 2 cells with the learned potential PET-MAD, 64 runs (174 atoms): 2,150 to 5,982 s each on 4 vCPUs (AMD EPYC, Intel Xeon).", "r²SCAN relaxation, 128 runs (174 atoms): 134 to 1,128 s each on 16 vCPUs (AMD EPYC, Intel Xeon).", "HSE06 single point (174 atoms): 727 s on 16 vCPUs (AMD EPYC)."]}